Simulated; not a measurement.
{"material": "Al(001) on B-ended MgB₂(0001) (aluminium diboride structure)", "family": "metal films on borides", "design": {"metal": "Al(001)", "substrate": "MgB2(0001):B"}, "interface": "Al(001) on B-ended MgB₂(0001) (aluminium diboride structure)", "metal_structure": "fcc", "model": "A clean film on a clean face, at 0 K. It is strained to a common cell with at least six of its atoms to a layer, and never to a smaller one or a multiple of that, even where the two lattices match, so it usually meets the face at many different sites. The work of adhesion is the work to part them, or twice the metal's surface energy if that is less. The contact angle follows from it by the Young–Dupré equation.", "method": "r²SCAN+rVV10 with PAW at 450 eV, in the DFT code. The learned potential PET-MAD searched for the face's reconstruction and the film's placing, and DFT relaxed the lowest that it found, with the ceramic's lower half held and the film's outer layers rigid. There is no dipole correction. Each material's crystal and surface energy, and an insulator's band edges, were calculated once beforehand, and aren't among this design's timed runs.", "check_against_measurements": {"summary": "The work of adhesion was compared with published wetting, mostly read at second hand (Samsonov 1973, Passerone 2006 and 2007, and others). Nearly all is of liquid drops, whose works were divided by 0.78, the median ratio of the liquids' measured tensions to the calculated surface energies. On 18 pairs, changes were 1.21 J/m² off, against 1.36 for predicting none. All 18 were calculated to wet fully, though 13 were measured at over 90°, perhaps on oxidised faces. Each value is then twice the metal's surface energy, whatever the substrate. With one disputed pair, Cu on TiB₂, the method is no better than predicting no change. The height is unchecked. Those pairs are all on TiB₂, ZrB₂ and HfB₂, so the other borides are unchecked, as are films of Sb, Bi and compounds.", "properties": {"work of adhesion": {"bar": "missed, with an error in a change of 1.21 J/m² where at most 0.45 was allowed, and 55% of signs right where 80% were needed", "least_change_taken_as_resolved": "1.3 J/m²"}}}, "known_limit": "The work to part is the strained film's, while the metal's surface energy is the unstrained one. The contact angle, the cap on the work of adhesion and any interface energy therefore mix the two, and may be biased where the strain changes the film's area by over 5%, as it does in this cell. The size of that bias wasn't calculated.", "warnings": ["This face's ending names its highest atoms, or an ionic crystal's highest cation, which needn't make up its whole outer plane."], "work_of_adhesion_J_per_m2": 2.39, "work_to_part_J_per_m2": 3.99, "work_to_part_before_sides_relax_J_per_m2": 4.26, "work_to_part_by_PET_MAD_J_per_m2": 3.71, "given_back_as_sides_relax_J_per_m2": {"film": 0.21, "ceramic": 0.06}, "contact_angle_degrees": 0, "metal_surface_energy_J_per_m2": 1.2, "ceramic_surface_energy_mean_of_both_faces_J_per_m2": 2.31, "first_layer_above_highest_ceramic_atom_angstrom": 1.63, "first_layer_to_nearest_ceramic_atom": {"Al–Mg": {"least_angstrom": 3.28, "mean_angstrom": 3.52, "film_atoms": 10, "film_atoms_near_the_least": 6, "near_means_within_angstrom": 0.35}, "Al–B": {"least_angstrom": 2.17, "mean_angstrom": 2.22, "film_atoms": 10, "film_atoms_near_the_least": 10, "near_means_within_angstrom": 0.35}}, "in_the_top_angstrom_of_a_cell_of_the_bare_face": "2 B", "area_angstrom2": 73.3, "film_principal_strains": [-0.0213, -0.0583], "angle_as_laid_between_film_shortest_in_plane_bond_and_face_shortest_repeat_degrees": 0.0, "k_mesh": [5, 2, 1], "crystals": ["MgB₂ is indexed in P6/mmm, with a = 3.067 Å, c = 3.504 Å, as DFT relaxed it. It started from the Crystallography Open Database's entry 1000026, which PET-MAD relaxed first."], "structure_relaxed_by_PET_MAD": {"cell_angstrom": [[-4.601, 2.657, 0.0], [-4.601, -13.283, 0.0], [0.0, 0.0, 27.566]], "elements": ["Mg", "Mg", "Mg", "Mg", "Mg", "Mg", "Mg", "Mg", "Mg", "B", "B", "B", "B", "B", "B", "B", "B", "B", "B", "B", "B", "B", "B", "B", "B", "B", "B", "Mg", "Mg", "Mg", "Mg", "Mg", "Mg", "Mg", "Mg", "Mg", "B", "B", "B", "B", "B", "B", "B", "B", "B", "B", "B", "B", "B", "B", "B", "B", "B", "B", "Mg", "Mg", "Mg", "Mg", "Mg", "Mg", "Mg", "Mg", "Mg", "B", "B", "B", "B", "B", "B", "B", "B", "B", "B", "B", "B", "B", "B", "B", "B", "B", "B", "Al", "Al", "Al", "Al", "Al", "Al", "Al", "Al", "Al", "Al", "Al", "Al", "Al", "Al", "Al", "Al", "Al", "Al", "Al", "Al", "Al", "Al", "Al", "Al", "Al", "Al", "Al", "Al", "Al", "Al", "Al", "Al", "Al", "Al", "Al", "Al", "Al", "Al", "Al", "Al"], "positions_angstrom": [[-6.134, -10.625, 5.5], [-4.601, -7.968, 5.5], [-7.668, -7.968, 5.5], [-3.067, -5.312, 5.5], [-6.134, -5.312, 5.5], [-1.533, -2.655, 5.5], [-4.601, -2.655, 5.5], [-9.202, -10.625, 5.5], [-3.067, 0.001, 5.5], [-4.603, -11.509, 7.184], [-3.069, -8.853, 7.184], [-6.137, -8.853, 7.184], [-6.137, -3.54, 7.184], [-4.603, -6.196, 7.184], [-4.603, -0.883, 7.184], [-3.069, -3.54, 7.184], [-7.671, -11.509, 7.184], [-1.536, -0.883, 7.184], [-7.666, -9.741, 7.185], [-6.132, -7.085, 7.185], [-4.599, -9.741, 7.185], [-4.599, -4.428, 7.185], [-3.065, -7.085, 7.185], [-3.065, -1.772, 7.185], [-6.132, -1.772, 7.185], [-6.132, -12.398, 7.185], [-4.599, 0.885, 7.185], [-6.135, -10.626, 8.928], [-4.601, -7.97, 8.928], [-7.669, -7.97, 8.928], [-3.068, -5.313, 8.928], [-6.135, -5.313, 8.928], [-1.534, -2.656, 8.928], [-4.601, -2.656, 8.928], [0.0, 0.0, 8.928], [-3.068, -0.0, 8.928], [-4.602, -11.509, 10.643], [-3.07, -8.856, 10.649], [-6.133, -8.856, 10.651], [-6.139, -3.546, 10.643], [-4.602, -6.204, 10.651], [-4.602, -0.888, 10.634], [-3.069, -3.548, 10.639], [-3.065, 1.772, 10.639], [-1.534, -0.886, 10.635], [-7.664, -9.741, 10.643], [-6.133, -7.088, 10.648], [-4.601, -9.74, 10.651], [-4.601, -4.434, 10.642], [-3.07, -7.088, 10.651], [-3.067, -1.775, 10.634], [-1.536, -4.433, 10.639], [-1.532, 0.887, 10.638], [-4.599, 0.884, 10.634], [-6.134, -10.626, 12.362], [-4.601, -7.972, 12.386], [-7.668, -7.972, 12.336], [-3.069, -5.318, 12.36], [-6.134, -5.315, 12.336], [-1.533, -2.658, 12.314], [-4.606, -2.666, 12.316], [-9.197, -10.62, 12.316], [-3.068, -0.003, 12.314], [-4.609, -11.527, 14.134], [-7.665, -6.206, 14.131], [-6.146, -8.865, 14.16], [-6.131, -3.537, 14.135], [-4.603, -6.193, 14.16], [-4.604, -0.889, 14.09], [-3.061, -3.532, 14.133], [-7.68, -11.533, 14.133], [-1.539, -0.891, 14.089], [-7.672, -9.76, 14.137], [-6.138, -7.088, 14.132], [-4.596, -9.759, 14.159], [-4.592, -4.424, 14.137], [-3.054, -7.087, 14.159], [-3.061, -1.778, 14.093], [-6.123, -1.765, 14.13], [-6.14, -12.421, 14.131], [-4.598, 0.873, 14.091], [-7.272, -1.976, 16.018], [-8.56, -4.205, 16.171], [-9.851, -6.446, 16.172], [-11.141, -8.678, 16.025], [-12.441, -10.912, 15.756], [-9.23, -0.049, 15.675], [-10.736, -2.66, 15.685], [-7.671, -7.979, 15.685], [-9.183, -10.594, 15.672], [-10.589, -13.017, 15.744], [-5.279, -1.204, 17.924], [-6.641, -3.609, 17.983], [-8.01, -6.01, 18.014], [-9.403, -8.398, 17.984], [-10.806, -10.778, 17.925], [-7.602, 0.129, 17.93], [-9.002, -2.249, 17.986], [-10.39, -4.637, 18.023], [-11.762, -7.033, 17.989], [-13.122, -9.433, 17.93], [-7.137, -1.732, 20.072], [-8.517, -4.123, 20.072], [-9.898, -6.514, 20.072], [-11.278, -8.905, 20.072], [-12.658, -11.296, 20.072], [-9.437, -0.404, 20.072], [-10.818, -2.795, 20.072], [-7.597, -7.842, 20.072], [-8.977, -10.233, 20.072], [-10.358, -12.624, 20.072], [-5.296, -1.201, 22.066], [-6.676, -3.592, 22.066], [-8.057, -5.982, 22.066], [-9.437, -8.373, 22.066], [-10.818, -10.764, 22.066], [-7.597, 0.128, 22.066], [-8.977, -2.263, 22.066], [-10.358, -4.654, 22.066], [-11.738, -7.045, 22.066], [-13.118, -9.436, 22.066]]}, "structure_relaxed_by_DFT": {"cell_angstrom": [[-4.601, 2.657, 0.0], [-4.601, -13.283, 0.0], [0.0, 0.0, 27.566]], "elements": ["Mg", "Mg", "Mg", "Mg", "Mg", "Mg", "Mg", "Mg", "Mg", "B", "B", "B", "B", "B", "B", "B", "B", "B", "B", "B", "B", "B", "B", "B", "B", "B", "B", "Mg", "Mg", "Mg", "Mg", "Mg", "Mg", "Mg", "Mg", "Mg", "B", "B", "B", "B", "B", "B", "B", "B", "B", "B", "B", "B", "B", "B", "B", "B", "B", "B", "Mg", "Mg", "Mg", "Mg", "Mg", "Mg", "Mg", "Mg", "Mg", "B", "B", "B", "B", "B", "B", "B", "B", "B", "B", "B", "B", "B", "B", "B", "B", "B", "B", "Al", "Al", "Al", "Al", "Al", "Al", "Al", "Al", "Al", "Al", "Al", "Al", "Al", "Al", "Al", "Al", "Al", "Al", "Al", "Al", "Al", "Al", "Al", "Al", "Al", "Al", "Al", "Al", "Al", "Al", "Al", "Al", "Al", "Al", "Al", "Al", "Al", "Al", "Al", "Al"], "positions_angstrom": [[-6.134, -10.625, 5.5], [-4.601, -7.968, 5.5], [-7.668, -7.968, 5.5], [-3.067, -5.312, 5.5], [-6.134, -5.312, 5.5], [-1.533, -2.655, 5.5], [-4.601, -2.655, 5.5], [-9.202, -10.625, 5.5], [-3.067, 0.001, 5.5], [-4.603, -11.509, 7.184], [-3.069, -8.853, 7.184], [-6.137, -8.853, 7.184], [-6.137, -3.54, 7.184], [-4.603, -6.196, 7.184], [-4.603, -0.883, 7.184], [-3.069, -3.54, 7.184], [-7.671, -11.509, 7.184], [-1.536, -0.883, 7.184], [-7.666, -9.741, 7.185], [-6.132, -7.085, 7.185], [-4.599, -9.741, 7.185], [-4.599, -4.428, 7.185], [-3.065, -7.085, 7.185], [-3.065, -1.772, 7.185], [-6.132, -1.772, 7.185], [-6.132, -12.398, 7.185], [-4.599, 0.885, 7.185], [-6.135, -10.626, 8.928], [-4.601, -7.97, 8.928], [-7.669, -7.97, 8.928], [-3.068, -5.313, 8.928], [-6.135, -5.313, 8.928], [-1.534, -2.656, 8.928], [-4.601, -2.656, 8.928], [0.0, 0.0, 8.928], [-3.068, 0.0, 8.928], [-4.598, -11.508, 10.677], [-3.067, -8.854, 10.683], [-6.13, -8.853, 10.686], [-6.136, -3.545, 10.676], [-4.599, -6.202, 10.686], [-4.599, -0.887, 10.662], [-3.066, -3.548, 10.671], [-3.061, 1.774, 10.672], [-1.53, -0.885, 10.663], [-7.669, -9.739, 10.676], [-6.137, -7.086, 10.684], [-4.604, -9.738, 10.686], [-4.606, -4.433, 10.678], [-3.074, -7.088, 10.686], [-3.072, -1.772, 10.663], [-1.541, -4.432, 10.671], [-1.536, 0.89, 10.672], [-4.605, 0.886, 10.663], [-6.134, -10.625, 12.405], [-4.603, -7.973, 12.436], [-7.669, -7.968, 12.391], [-3.071, -5.32, 12.404], [-6.14, -5.32, 12.391], [-1.535, -2.658, 12.35], [-4.606, -2.666, 12.357], [-9.201, -10.622, 12.358], [-3.07, -0.005, 12.35], [-4.618, -11.537, 14.192], [-7.67, -6.206, 14.211], [-6.154, -8.872, 14.204], [-6.128, -3.529, 14.188], [-4.602, -6.186, 14.204], [-4.607, -0.889, 14.136], [-3.06, -3.523, 14.165], [-7.69, -11.538, 14.165], [-1.54, -0.892, 14.138], [-7.683, -9.767, 14.188], [-6.141, -7.089, 14.21], [-4.608, -9.765, 14.206], [-4.593, -4.416, 14.187], [-3.056, -7.079, 14.204], [-3.067, -1.781, 14.135], [-6.12, -1.756, 14.165], [-6.15, -12.43, 14.168], [-4.602, 0.876, 14.136], [-7.283, -1.994, 15.992], [-8.564, -4.208, 16.164], [-9.85, -6.428, 16.165], [-11.126, -8.642, 15.993], [-12.411, -10.886, 15.721], [-9.227, -0.044, 15.663], [-10.731, -2.648, 15.666], [-7.684, -7.991, 15.667], [-9.182, -10.594, 15.666], [-10.582, -13.032, 15.734], [-5.285, -1.211, 17.906], [-6.645, -3.614, 17.968], [-8.018, -6.005, 17.998], [-9.405, -8.385, 17.976], [-10.802, -10.769, 17.912], [-7.604, 0.13, 17.908], [-9.008, -2.252, 17.974], [-10.401, -4.631, 17.994], [-11.77, -7.027, 17.968], [-13.124, -9.438, 17.903], [-7.133, -1.736, 19.976], [-8.514, -4.126, 19.976], [-9.894, -6.517, 19.976], [-11.274, -8.908, 19.976], [-12.655, -11.299, 19.976], [-9.434, -0.407, 19.976], [-10.814, -2.798, 19.976], [-7.594, -7.846, 19.976], [-8.974, -10.236, 19.976], [-10.354, -12.627, 19.976], [-5.293, -1.204, 21.971], [-6.673, -3.595, 21.971], [-8.054, -5.986, 21.971], [-9.434, -8.377, 21.971], [-10.814, -10.768, 21.971], [-7.594, 0.124, 21.971], [-8.974, -2.267, 21.971], [-10.354, -4.658, 21.971], [-11.735, -7.049, 21.971], [-13.115, -9.44, 21.971]]}, "work_of_adhesion_is_capped": "The calculated work to part is larger than the metal's own work of cohesion, so the work of adhesion is the latter. The work to part is the interface's, and a margin of under about 0.1 J/m² doesn't settle which would break first.", "run_times": ["search of a film's placings with PET-MAD (121 atoms): 117 s on 16 vCPUs (AMD EPYC).", "r²SCAN+rVV10 relaxation of a slab, 5 runs (40 to 121 atoms): 39 to 190 s each on 16 vCPUs (AMD EPYC)."]}